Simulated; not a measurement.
{"formula": "LaMg2InGa", "space_group": "I4mm", "property": "optical response and colour of a metal", "method": {"name": "r²SCAN", "program": "dft", "known_error": "In our tests on 21 metals, its reflectance near 633 nm missed the measured one by 4 percentage points in the median, but by 19 to 28 in copper, TiN and AuAl₂, and in an earlier test by 38 in VN."}, "notes": ["The spectrum is that of independent particles, without local fields or spin–orbit coupling. The free electrons' damping isn't calculated, but taken as 0.1 eV. The transitions between bands are smeared by 0.1 eV, and their lifetimes, which would smooth peaks and dips, are left out.", "A reflectance is a flat surface's at normal incidence, and the colour is that of its mirror reflection in daylight. They and ε are means over polarisations. The film is free-standing and has that mean ε, and the sunlight is AM1.5G. The sphere is far smaller than the wavelength, and a value for a range is a mean over photon energy.", "r²SCAN misplaces the f levels of La, so the transitions from or to them are unreliable.", "The lowest plasmon is taken as the first energy at which ε₁ rises through zero with an ε₂ under 2, or under 5 if that zero is sharp. The strongest peak of energy loss can lie far higher. Over 8 eV ε₁ often grazes zero, so the plasmon can be many eV wide, and another zero could have counted. Its energy hasn't been tested against measurement."], "structure": {"cell": {"a": 4.508, "c": 12.17}, "sites": [["La", "2a", 0, 0, 0], ["Mg", "4b", 0, 0.5, 0.2332], ["In", "2a", 0, 0, 0.3835], ["Ga", "2a", 0, 0, 0.6]], "relaxed_in": "r²SCAN", "starting_structure": "a calculated one from the Open Quantum Materials Database"}, "values": {"unscreened_plasma_energy_of_free_electrons_eV": 3.49, "least_unscreened_plasma_energy_over_polarisations_eV": 2.66, "polarisation_of_plasmon_and_onset": "across c", "lowest_plasmon_eV": 12.07, "interband_onset_eV": null, "reflectance_percent": {"450 nm": 56, "550 nm": 58, "633 nm": 56, "650 nm": 57}, "permittivity_at_633_nm": {"ε1": -3.0, "ε2": 20}, "interband_ε2": {"0.5 eV": 60, "0.75 eV": 49, "1 eV": 32, "1.25 eV": 38, "1.5 eV": 25, "2 eV": 19, "3 eV": 11, "5 eV": 5.9}, "plasmonic_quality_−ε1/ε2_at_633_nm": 0.15, "colour_CIELAB": {"L*": 80, "a*": -1, "b*": 1, "C*": 1}, "sunlight_absorbed_by_an_opaque_piece_percent": 40, "daylight_through_a_10_nm_film_percent": 24, "width_of_hyperbolic_range_eV": 0.0, "absorption_of_a_small_sphere_in_water_um2_per_um3": {"400 to 700 nm": 17, "700 to 1350 nm": 5.0}, "mean_interband_ε2_from_800_to_2500_nm": 40}, "ground_state": {"method": "r²SCAN", "program": "dft", "energy_above_hull_meV_per_atom": 4, "magnetic_order": "none"}, "notes_on_the_results": {"notes": ["The free electrons' plasma energy is 3.49 eV (3.8 across c and 2.7 along c). The plasmon is given for light polarised across c, where the crystal conducts best. That polarisation's ε₁ first rises through zero at 0.49 eV, but with an ε₂ of 49 that is too damped to count as a plasmon. The lowest zero that is sharp, or has little loss, is the plasmon at 12.07 eV.", "Up to 8 eV, the mean ε₂ of the transitions between bands has local peaks of 58 at 0.6 eV and 12 at 4.1 eV. For light polarised across c, the ε₂ of the transitions between bands is already over 1 at 0.3 eV, the lowest energy that is looked at, so no onset is given. A clear window, in which it stays under 1 just above the plasmon, is looked for only where the plasmon lies under 5 eV.", "At 633 nm, depending on the polarisation, it reflects 53% across c and 62% along c, a contrast of 8 points by the unrounded values.", "The absorption of a small sphere of it in water has no strong, clear peak between 0.5 and 5 eV, but rises to 73 μm² per μm³ by 5 eV. The sphere's plasmon needs ε₁ near −3.5 and a small ε₂.", "From 0.3 eV, the lowest energy that is looked at, to 0.66 eV, ε₁ is negative for one polarisation and positive for another, and that is the widest of several such stretches. But to count as hyperbolic it has to be larger in size than ε₂ in both, and no such range is 0.05 eV wide. Within that stretch it comes nearest at 0.30 eV, where ε is −84 + 61i across c and 69 + 81i along c."]}, "run_times": {"this_property": ["r²SCAN single point with independent-particle optics (5 atoms, 512 k-points, 76 bands, k·p interpolation between the k-points): 53 s on 4 vCPUs (AMD EPYC)."]}}